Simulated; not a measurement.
{"formula": "Mo2RuB2", "space_group": "Pnnm", "property": "core-level shift in X-ray photoemission", "of": {"line": "Ru 3d", "reference": "ruthenium, in space group 194"}, "method": {"name": "r²SCAN without spin–orbit coupling, with a core electron lifted to the Fermi level on one atom in a supercell of 80 atoms, and the valence electrons relaxed (ΔSCF). Our own script subtracts the reference crystal's result", "program": "VASP 6.6.1", "known_error": "In our tests on 43 lines of metals it missed the measured shifts by 0.3 eV on average, and Pd's and Pt's in intermetallics were about 0.6 too high."}, "notes": ["A positive shift is a higher binding energy than the reference's. The initial-state part is from the level's depth in the ground state, and the screening part is positive where the hole is screened less well than in the reference. Satellites, vibrations and surfaces are left out.", "The level's depth is from the crystal's own cell, and the screening part from two runs of the supercell with the same settings, with the hole and without. There the hole's atom is a species of its own, and the others may have softer PAW files.", "The reference was calculated at its measured structure."], "values": {"binding_energy_from_the_fermi_level_eV": 280.03, "binding_energy_shift_eV": 0.03, "initial_state_part_eV": 0.03, "screening_part_eV": 0.0, "counted_from": "the Fermi level", "reference_counted_from": "the Fermi level"}, "structure": {"cell": {"a": 7.473, "b": 9.578, "c": 3.077}, "sites": [["Mo", "4g", 0.0775, 0.1389, 0], ["Mo", "4g", 0.3075, 0.8693, 0], ["Ru", "4g", 0.1187, 0.6069, 0], ["B", "4g", 0.3788, 0.2662, 0], ["B", "4g", 0.3857, 0.46, 0]], "relaxed_in": "r²SCAN", "starting_structure": "a calculated one from the Materials Project"}, "ground_state": {"method": "r²SCAN", "program": "our DFT code", "energy_above_hull_meV_per_atom": 15, "magnetic_order": "none"}, "run_times": {"this_property": ["VASP, r²SCAN ground state with its core levels, 2 runs: 35 s (2 atoms, 9,216 k-points) and 6.5 min (20 atoms, 400 k-points) on 16 vCPUs (AMD EPYC).", "VASP, r²SCAN ΔSCF core-level binding energy from a ground state and a core-hole run, 2 runs: 7.2 min (36 atoms, 4×4×4 k-mesh) and 30 min (80 atoms, 32 k-points) on 16 vCPUs (AMD EPYC).", "Together these used 12 vCPU-hours.", "Its runs, timed or not, include those on its reference."]}}